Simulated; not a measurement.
{"formula": "Ca2AgZn3Ge4", "space_group": "P-4m2", "property": "electric field gradients and quadrupole couplings", "method": {"name": "r²SCAN", "program": "dft", "known_error": "In our tests on 74 crystals, 83 quadrupole couplings of various elements lay typically 10% from the measured ones, and within 25% four times in five, though small ones can be far off."}, "notes": ["The gradients are for atoms at rest. Vzz is the tensor's principal value of largest size. A coupling is the size of eQVzz/h, for the isotope's tabulated quadrupole moment Q (Stone, IAEA, INDC(NDS)-0833, 2021). A site's number counts its element's sites in the structure's order."], "caution": "Some of these results are doubtful; see the notes after them.", "structure": {"cell": {"a": 4.245, "c": 10.807}, "sites": [["Ca", "2g", 0, 0.5, 0.2463], ["Ag", "1a", 0, 0, 0], ["Zn", "1b", 0.5, 0.5, 0], ["Zn", "2g", 0, 0.5, 0.6359], ["Ge", "1c", 0.5, 0.5, 0.5], ["Ge", "1d", 0, 0, 0.5], ["Ge", "2g", 0, 0.5, 0.8592]], "relaxed_in": "r²SCAN", "starting_structure": "a calculated one from the Alexandria database"}, "values": {"sites": {"Ca": {"Vzz_1e21_V_per_m2": 0.92, "asymmetry": 0.4, "isotope": "43Ca", "quadrupole_coupling_size_MHz": 0.909, "highest_NQR_line_MHz": 0.192}, "Ag": {"Vzz_1e21_V_per_m2": -3.03, "asymmetry": 0.0}, "Zn1": {"Vzz_1e21_V_per_m2": -1.85, "asymmetry": 0.0, "Vzz_axis": "along c", "isotope": "67Zn", "quadrupole_coupling_size_MHz": 5.46, "highest_NQR_line_MHz": 1.64}, "Zn2": {"Vzz_1e21_V_per_m2": -3.81, "asymmetry": 0.08, "Vzz_axis": "along c (towards a neighbouring Ge)", "isotope": "67Zn", "quadrupole_coupling_size_MHz": 11.2, "highest_NQR_line_MHz": 3.37}, "Ge1": {"Vzz_1e21_V_per_m2": -11.3, "asymmetry": 0.0, "isotope": "73Ge", "quadrupole_coupling_size_MHz": 53.7, "highest_NQR_line_MHz": 8.95}, "Ge2": {"Vzz_1e21_V_per_m2": -11.8, "asymmetry": 0.0, "isotope": "73Ge", "quadrupole_coupling_size_MHz": 55.8, "highest_NQR_line_MHz": 9.31}, "Ge3": {"Vzz_1e21_V_per_m2": -1.86, "asymmetry": 0.2, "isotope": "73Ge", "quadrupole_coupling_size_MHz": 8.83, "highest_NQR_line_MHz": 1.47}}}, "ground_state": {"method": "r²SCAN", "program": "dft", "energy_above_hull_meV_per_atom": 40, "magnetic_order": "none"}, "notes_on_the_results": {"notes": ["At Ca, Ag, Ge1, Ge2 and Ge3, a coarser mesh of k-points may change the gradient by up to a quarter, or by 0.04 × 10²¹ V/m² where it is small."]}, "run_times": {"this_property": ["r²SCAN single point with electric field gradients (10 atoms, 1,960 k-points): 28 s on 16 vCPUs (AMD EPYC).", "r²SCAN single point with electric field gradients (10 atoms, 968 k-points): 59 s on 4 vCPUs (AMD EPYC).", "Together these used 11 vCPU-minutes."]}}